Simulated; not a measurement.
{"formula": "Ti3AuZn2", "space_group": "P4/mmm", "property": "optical response and colour of a metal", "method": {"name": "r²SCAN", "program": "dft", "known_error": "In our tests on 21 metals, its reflectance near 633 nm missed the measured one by 4 percentage points in the median, but by 19 to 28 in copper, TiN and AuAl₂, and in an earlier test by 38 in VN."}, "notes": ["The spectrum is that of independent particles, without local fields or spin–orbit coupling. The free electrons' damping isn't calculated, but taken as 0.1 eV. The transitions between bands are smeared by 0.1 eV, and their lifetimes, which would smooth peaks and dips, are left out.", "A reflectance is a flat surface's at normal incidence, and the colour is that of its mirror reflection in daylight. They and ε are means over polarisations. The film is free-standing and has that mean ε, and the sunlight is AM1.5G. The sphere is far smaller than the wavelength, and a value for a range is a mean over photon energy.", "These are the figures of the magnetic order that is given, and can change much with that order. The plasma energy and colour can be far off if the moments are false.", "The lowest plasmon is taken as the first energy at which ε₁ rises through zero with an ε₂ under 2, or under 5 if that zero is sharp. The strongest peak of energy loss can lie far higher. Over 8 eV ε₁ often grazes zero, so the plasmon can be many eV wide, and another zero could have counted. Its energy hasn't been tested against measurement.", "The remaining notes are on the crystal's structure and ground state.", "r²SCAN can give a metal moments that are too large, or that the real one lacks, and can choose the wrong order."], "caution": "The crystal's structure or ground state is in some doubt; see the notes after the results.", "values": {"unscreened_plasma_energy_of_free_electrons_eV": 4.54, "least_unscreened_plasma_energy_over_polarisations_eV": 3.07, "polarisation_of_plasmon_and_onset": "across c", "lowest_plasmon_eV": 13.69, "interband_onset_eV": null, "reflectance_percent": {"450 nm": 51, "550 nm": 51, "633 nm": 52, "650 nm": 52}, "permittivity_at_633_nm": {"ε1": -0.46, "ε2": 17}, "interband_ε2": {"0.5 eV": 54, "0.75 eV": 35, "1 eV": 26, "1.25 eV": 20, "1.5 eV": 21, "2 eV": 16, "3 eV": 13, "5 eV": 7.1}, "plasmonic_quality_−ε1/ε2_at_633_nm": 0.03, "colour_CIELAB": {"L*": 76, "a*": 1, "b*": 0, "C*": 1}, "sunlight_absorbed_by_an_opaque_piece_percent": 43, "daylight_through_a_10_nm_film_percent": 27, "width_of_hyperbolic_range_eV": 0.0, "absorption_of_a_small_sphere_in_water_um2_per_um3": {"400 to 700 nm": 17, "700 to 1350 nm": 6.3}, "mean_interband_ε2_from_800_to_2500_nm": 29}, "structure": {"cell": {"a": 2.858, "c": 11.683}, "sites": [["Ti", "1a", 0, 0, 0], ["Ti", "2g", 0, 0, 0.3255], ["Au", "1d", 0.5, 0.5, 0.5], ["Zn", "2h", 0.5, 0.5, 0.1635]], "relaxed_in": "r²SCAN", "starting_structure": "a calculated one from the Alexandria database"}, "ground_state": {"method": "r²SCAN", "program": "dft", "energy_above_hull_meV_per_atom": 41, "magnetic_order": "antiferromagnetic", "kind_of_order_is_decided_in_this_method": false}, "notes_on_the_results": {"notes": ["The free electrons' plasma energy is 4.54 eV (5.1 across c and 3.1 along c). The plasmon is given for light polarised across c, where the crystal conducts best. That polarisation's ε₁ first rises through zero at 1.96 eV, but with an ε₂ of 17 that is too damped to count as a plasmon. The lowest zero that is sharp, or has little loss, is the plasmon at 13.69 eV.", "Up to 8 eV, the mean ε₂ of the transitions between bands has a local peak of 11 at 5.9 eV. For light polarised across c, the ε₂ of the transitions between bands is already over 1 at 0.3 eV, the lowest energy that is looked at, so no onset is given. A clear window, in which it stays under 1 just above the plasmon, is looked for only where the plasmon lies under 5 eV.", "Between 0.5 and 5 eV, a small sphere of it in water absorbs with its most prominent peak at 4.12 eV, where its cross-section for each volume is 54 μm² per μm³ and ε is 0.04 + 5.8i for the polarisation that absorbs most. The sphere's plasmon needs ε₁ near −3.5 and a small ε₂.", "From 1.97 eV to 2.67 eV, ε₁ is negative for one polarisation and positive for another, and that is the widest of several such stretches. But to count as hyperbolic it has to be larger in size than ε₂ in both, and no such range is 0.05 eV wide. Within that stretch it comes nearest at 2.56 eV, where ε is 1.1 + 17i across c and −2.7 + 13i along c.", "The remaining notes are on the crystal's structure and ground state.", "The magnetic order is undecided, since the lowest states are too close to rank with confidence."]}, "run_times": {"this_property": ["r²SCAN single point with independent-particle optics (12 atoms, 576 k-points, 288-point k-mesh for the optics, 171 bands, k·p interpolation between the k-points, spin-polarised): 1.9 min on 16 vCPUs (AMD EPYC)."]}}